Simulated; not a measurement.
{"formula": "CuC10N2H8Br4", "space_group": "P-1", "property": "magnetic ground state among collinear orders", "method": {"name": "r²SCAN+rVV10", "program": "dft", "known_error": "On insulators without a U in our tests, it told rightly whether a magnet has a net moment or is an antiferromagnet in 124 of 135, missed measured ordered moments by 0.4 μB on average, and gave an order to 9 of 22 that really have none. Its competing phases and elements may have used any of our builds. Put on one zero, their energies agreed within 0.13 meV per atom in nine of ten, but about one magnetic run in fifty ended in another state."}, "notes": ["The moments are spins alone, and a site's is that within a sphere whose radius is about 0.4 of its atom's shortest bond.", "A label such as Br1 counts that element's sites, in the structure's order.", "r²SCAN binds monovalent Cu in halides too weakly against divalent Cu and the metal, by 0.3 to 0.5 eV for each Cu atom in our tests against measurement. So it makes the real CuCl, CuBr and CuI unstable, and halides with less Cu too stable.", "Without a U, the gap in r²SCAN+rVV10 of a compound with moments on an open d shell can be several times too narrow."], "caution": "Some of these results are doubtful; see the notes after them.", "structure": {"cell": {"a": 6.03, "b": 7.276, "c": 8.58, "alpha": 100.53, "beta": 95.25, "gamma": 111.99}, "sites": [["N", "2i", 0.1028, 0.154, 0.8364], ["H", "2i", 0.1539, 0.7997, 0.5107], ["H", "2i", 0.2706, 0.4373, 0.5001], ["H", "2i", 0.4089, 0.5124, 0.2644], ["H", "2i", 0.4645, 0.2925, 0.9438], ["Cu", "1a", 0, 0, 0], ["C", "2i", 0.0131, 0.7734, 0.4115], ["C", "2i", 0.0647, 0.8704, 0.2867], ["C", "2i", 0.226, 0.358, 0.5957], ["C", "2i", 0.3341, 0.28, 0.8423], ["C", "2i", 0.4023, 0.3858, 0.7243], ["Br", "2i", 0.0773, 0.7191, 0.8464], ["Br", "2i", 0.3849, 0.0467, 0.2778]], "relaxed_in": "r²SCAN+rVV10", "starting_structure": "a measured one from the Crystallography Open Database"}, "values": {"magnetic_order": "ferromagnetic", "kind_of_order_is_decided_in_this_method": false, "net_moment_μB_per_formula_unit": 1.0, "magnetisation_T": 0.034, "site_moments_μB": {"N": 0.05, "Cu": 0.54, "Br1": 0.1}}, "ground_state": {"method": "r²SCAN+rVV10", "program": "dft", "energy_above_hull_meV_per_atom": 298}, "notes_on_the_results": {"notes": ["The lowest orders that were compared lie within 1 meV per magnetic atom of each other, so in this method the crystal would order only below about 10 K, if at all, unless other pairs of spins couple more strongly.", "The magnetic order is undecided, since the lowest states are too close to rank with confidence. One of them has opposed spins and no net moment, and the values are for another.", "No state is clearly lower than this one, of those found from nine collinear starts. With the full k-points, and relaxed only where that promised a gain, the best other state, in which the share of Cu–Cu pairs that are opposed is none at 6.03 Å, none at 7.28 Å and all at 8.58 Å, lies 0.1 meV per Cu lower. That is so slight that parallel spins are shown by convention."]}}